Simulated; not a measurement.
{"formula": "La10OSe14", "space_group": "I4_1/acd", "property": "relaxed structure and ground state", "method": {"name": "r²SCAN+D4", "program": "dft", "in_general": "The crystal is relaxed with density functional theory in a plane-wave PAW code, using r²SCAN+D4, with spin. That is r²SCAN, a meta-GGA functional, with the D4 correction for dispersion forces. DFT starts from a learned potential's guess (PET-MAD or PET-OMat) where that lies near the starting structure, and from the starting structure too where the guess goes far. A few collinear magnetic orders are tried wherever a moment survives, and the relaxation keeps the starting symmetry unless such an order lowers it. All this is at 0 K, for perfectly ordered crystals, without zero-point energy, spin–orbit coupling or a Hubbard U. D4 adds an attraction between pairs of atoms, whose strength goes by their elements, their numbers of neighbours and their estimated charges, and a term for triples. For many elements the pairs' strength can change abruptly with the number of neighbours, which put steps of up to 40 meV per atom in the energies of their measured crystals as we scaled the cells. Such steps turned up with Be, Na, Mg, K, Ca, Cr, Mn, Fe, Co, Ni, Rb, Sr, Tc, Ru, Pd, In, Sn, Cs, Ba, Eu, Re, Os, Tl and Pb, though seldom with some of them. Smaller ones, of up to about 7 meV per atom, also turned up with some of the other elements, most often Mo and W."}, "values": {"volume_Å3_per_atom": 26.82, "density_g_per_cm3": 6.22, "formation_energy_eV_per_atom": -2.471, "band_gap_eV": 1.9, "least_direct_gap_eV": 1.92, "magnetic_order": "none"}, "structure": {"origin_choice": 2, "cell": {"a": 15.946, "c": 21.091}, "sites": [["La", "16f", 0.1339, 0.3839, 0.125], ["La", "32g", 0.0051, 0.3794, 0.3099], ["La", "32g", 0.1294, 0.0275, 0.0472], ["O", "8a", 0, 0.25, 0.375], ["Se", "16e", 0.3539, 0, 0.25], ["Se", "32g", 0.0227, 0.1184, 0.5017], ["Se", "32g", 0.0385, 0.0711, 0.172], ["Se", "32g", 0.1571, 0.0714, 0.9071]], "relaxed_in": "r²SCAN+D4", "starting_structure": "a measured one from the Crystallography Open Database", "before_relaxation": {"space_group": "I4_1/acd", "origin_choice": 2, "cell": {"a": 15.92, "c": 21.065}, "sites": [["La", "16f", 0.1333, 0.3833, 0.125], ["La", "32g", 0.0043, 0.3796, 0.3096], ["La", "32g", 0.13, 0.0269, 0.0472], ["O", "8a", 0, 0.25, 0.375], ["Se", "16e", 0.3552, 0, 0.25], ["Se", "32g", 0.0219, 0.1187, 0.5012], ["Se", "32g", 0.0391, 0.071, 0.1717], ["Se", "32g", 0.1578, 0.0705, 0.9073]]}}, "measured": ["The calculation began from the structure of COD 1508488 (Weber et al., Crystals, 2012, doi:10.3390/cryst2031136)."], "notes_on_the_results": {"notes": ["Relaxed La₁₀OSe₁₄: space group I4_1/acd, 100 atoms in the primitive cell, 26.82 Å³ per atom, 6.22 g/cm³", "Neighbours: La1 has 8 Se at 3.01 to 3.23 Å. La2 has 1 O at 2.48 Å and 7 Se at 2.94 to 3.51 Å [1 more Se at 4.07 Å]. La3 has 8 Se (7 at 2.98 to 3.11 and 1 at 3.61 Å) and 1 La at 3.90 Å [distorted LaSe₈ triangular dodecahedron]. O has 4 La at 2.48 Å. Se1 has 6 La (2 at 3.01, 2 at 3.22 and 2 at 3.23 Å). Se2 has 5 La at 2.94 to 3.51 Å. Se3 has 5 La at 3.01 to 3.16 Å. Se4 has 6 La at 3.04 to 3.61 Å.", "Formation energy: −2.471 eV per atom, from double hcp La (space group P6_3/mmc), O₂ molecules and trigonal Se (space group P3_121).", "Magnetism: no moments survive from a start with parallel spins.", "Band gap (r²SCAN+D4): 1.90 eV, indirect, from Γ to a point near k = (0, 0, 0.33). At their nearest, the two edges' k-points lie 0.10 Å⁻¹ apart. The least direct gap is 1.92 eV, at Γ. Here k is in the reciprocal axes of the conventional cell."]}, "run_times": {"this_calculation": ["The learned potential PET-MAD, first guess at the structure, which DFT may not use (100 atoms): 20 s on 4 vCPUs (AMD EPYC).", "r²SCAN+D4 single point, 2 runs (100 atoms): 60 s (16 k-points) and 1.8 min (4 k-points, spin-polarised) on 16 vCPUs.", "r²SCAN+D4 relaxation (100 atoms, 4 k-points, 6 steps): 2.5 min on 16 vCPUs (AMD EPYC).", "r²SCAN+D4 single point with band energies, 2 runs (100 atoms, 4 k-points): 1.9 min (bands at 9 k-points) and 3.4 min (bands at 25 k-points) on 16 vCPUs.", "Together these used 2.9 vCPU-hours."]}}